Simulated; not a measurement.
{"formula": "RbCoFe2Cl8", "space_group": "P-1", "property": "band gap", "method": {"name": "HSE06, without phonons or spin–orbit coupling", "program": "The DFT code, with its own PAW data", "known_error": "In our tests on 44 magnetic insulators of 3d metals, HSE06 missed the measured gap, mostly an edge of absorption, by 0.7 eV on average, and was usually too wide."}, "notes": ["HSE06 can hold up moments and open a false gap in a compound that is really a metal, as many with one d electron or a mixed valence are.", "The remaining notes are on the crystal's structure and ground state.", "The crystal's structure is within 0.1 Å of space group C2/m.", "r²SCAN+U+rVV10 can choose the wrong magnetic order, or give one to a crystal that really has none.", "With a U, an order of the d orbitals can distort a crystal far more than it really does."], "caution": "The crystal's structure or ground state is in some doubt; see the notes after the results.", "structure": {"cell": {"a": 6.111, "b": 6.157, "c": 9.09, "alpha": 81.9, "beta": 81.6, "gamma": 69.06}, "sites": [["Rb", "1a", 0, 0, 0], ["Co", "1b", 0, 0, 0.5], ["Fe", "2i", 0.3926, 0.3929, 0.2909], ["Cl", "2i", 0.2103, 0.7222, 0.6982], ["Cl", "2i", 0.2372, 0.2374, 0.5034], ["Cl", "2i", 0.276, 0.7875, 0.3008], ["Cl", "2i", 0.3235, 0.3166, 0.0743]], "relaxed_in": "r²SCAN+U+rVV10 (U = 2.3 eV on Co and 2.5 eV on Fe)", "starting_structure": "a calculated one from the Alexandria database"}, "values": {"band_gap_eV": 0.49, "gap_type": null, "least_direct_gap_eV": null, "sizes_of_the_largest_moments_within_atomic_spheres_μB": {"Fe": 4.05, "Co": 2.67, "Cl": 0.19}}, "ground_state": {"method": "r²SCAN+U+rVV10", "program": "dft", "energy_above_hull_meV_per_atom": 86, "band_gap_eV": 0.0, "magnetic_order": "ferrimagnetic", "kind_of_order_is_decided_in_this_method": false}, "notes_on_the_results": {"notes": ["By itself the majority spin has a gap of 3.65 eV, and the minority spin one of 0.49.", "The band edges were sought over the whole zone, but the least direct gap wasn't.", "HSE06's state is the lowest that the DFT code found in a search among other orbitals, spin states and valences, in the ground state's cell and magnetic order.", "It lies 6.3 meV per atom below the state that HSE06 reaches without a search, which has no gap.", "Atoms of Fe whose moments are alike in size in r²SCAN+U+rVV10, at about 3.70 μB, have from 3.53 to 4.05 μB in it.", "Its electrons have less symmetry than the structure, which wasn't relaxed in that state.", "A distortion would probably widen the gap.", "The search can miss a lower state, and doesn't try orders of the charges or orbitals that need a larger cell.", "The gap is from a k-mesh of 60 points, and changes by under 1% on one of 168.", "The remaining notes are on the crystal's structure and ground state.", "The crystal's relaxation began in space group C2/m with 12 atoms in the primitive cell, and didn't keep that symmetry.", "The magnetic order is undecided, since the lowest states are too close to rank with confidence.", "The ground state's Fermi level lies about 0.2 eV above a gap of about 1.2 eV, with 1 electron between them for every 12 atoms, and about 0.2 eV below a gap of about 1.5 eV, with 1 hole between them for every 12 atoms.", "The crystal comes out as a metal with its U, which suits insulators: a U favours moments, and an order of charges or orbitals that would open a gap can be missed."]}, "run_times": {"this_property": ["HSE06 single point (12 atoms, 60 k-points, spin-polarised): 94 s on 16 vCPUs (Intel Xeon).", "HSE06 search for a lower state of the electrons (12 atoms, 60 k-points, spin-polarised): 9.8 min on 16 vCPUs (Intel Xeon).", "HSE06 single point with a search for the band edges (12 atoms, 60 k-points, spin-polarised): 44 s on 16 vCPUs (Intel Xeon).", "HSE06 single point with a search for the band edges, on a denser k-mesh (12 atoms, 168 k-points, spin-polarised): 1.8 min on 16 vCPUs (Intel Xeon).", "Together these used 3.7 vCPU-hours."]}}